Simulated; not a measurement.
{"formula": "Ba3SrZn2W2O12", "space_group": "R3m", "property": "doping limits", "method": {"name": "r²SCAN supercells of the charged native defects, at one k-point, corrected for their size, and set against HSE06's band edges", "program": "VASP 6.6.1, with our DFT code for the band edges and the permittivity, and pydefect 0.10.1 for the correction", "known_error": "Where two crystals' limits differed by 0.75 eV or more, the one with the lower value had reached the higher measured carrier density in 26 of 26 p-type pairs, mostly against three oxides, and 36 of 47 n-type ones, and in wide gaps the limits can be too hopeful by 0.7 eV or more."}, "notes": ["A limit is the Fermi level at which the first of these native defects costs nothing, and says nothing of whether a dopant dissolves or is shallow.", "The remaining notes are on the crystal's structure and ground state.", "In a wide-gap oxide of Ti, V, Nb, Ta, Mo or W, the gap in r²SCAN is typically 0 to 15% below the measured edge of absorption, by our tests."], "caution": "Some of these results are doubtful; see the notes after them.", "values": {"host_band_gap_eV": 4.48, "p_type_limit_above_valence_band_eV": 1.95, "n_type_limit_below_conduction_band_eV": 0.63, "growth_for_these_limits": "the best for each doping"}, "structure": {"cell": {"a": 5.716, "c": 27.984}, "sites": [["Ba", "3a", 0, 0, 0], ["Ba", "3a", 0, 0, 0.2499], ["Ba", "3a", 0, 0, 0.4997], ["Sr", "3a", 0, 0, 0.7498], ["Zn", "3a", 0, 0, 0.1246], ["Zn", "3a", 0, 0, 0.6251], ["W", "3a", 0, 0, 0.3756], ["W", "3a", 0, 0, 0.8739], ["O", "9b", 0.1576, 0.8424, 0.8339], ["O", "9b", 0.1599, 0.8401, 0.3362], ["O", "9b", 0.1745, 0.8255, 0.0816], ["O", "9b", 0.1748, 0.8252, 0.5806]], "relaxed_in": "r²SCAN", "starting_structure": "a calculated one from the Materials Project"}, "ground_state": {"method": "r²SCAN", "program": "our DFT code", "energy_above_hull_meV_per_atom": 6, "magnetic_order": "none"}, "notes_on_the_results": {"notes": ["The limits are from vacancies of Ba, Sr, Zn, W and O; the vacancy of a whole WO₆ ion; interstitial Ba, Sr, Zn, W and O; the antisites O on Ba, O on Sr, O on Zn, O on W, Ba on O, Sr on O, Zn on O, W on O, W on Ba, W on Sr, W on Zn, Sr on W and Zn on W. Of the sites of O, only three were calculated. Net charges are in brackets, with any spin. With its electrons paired, each is taken at its usual charges, or, if it has none, at growing charges of both signs, up to one that is too great for it, and beyond 4 only as far as its ions' full charges lead. Unpaired electrons are tried where one of those states has a level for them. A listed state needn't be the defect's stable one anywhere in the gap, and at a high charge may include carriers that the host traps beside it. No molecular ion was calculated as an interstitial. The supercell has 60 atoms, and its images lie 9.9 Å apart. There, at one mean-value k-point, away from Γ, VASP relaxed 209 defect structures with PBEsol, and then, with r²SCAN, each defect's best at each charge that it held. A relaxation stops, often at its first step in the second functional, once it is predicted to gain under 4 meV more in the first or 8 meV in the second, and that gain is counted. One that runs out of steps may have up to 50 meV left. The size correction (after Kumagai and Oba) uses a static permittivity of 34 to 36 by axis.", "Aligned by the mean electrostatic potential, HSE06's valence-band top lies 0.83 eV below r²SCAN's, and its conduction-band bottom 0.35 eV above r²SCAN's, whose gap is 3.31 eV with the supercell's settings. These values leave out spin–orbit coupling, which narrows the ground state's gap by 0.09 eV. HSE06 can make a gap this wide too narrow, and both limits too hopeful. In our tests the limits were up to 0.7 eV too hopeful in main-group oxides and nitrides, and the gaps fell shortest in salts, while those of titanates and a tantalate were about right. The chemical potentials are bounded by the crystal's competing phases, calculated in our DFT code with r²SCAN at 0 K, and by O₂ at 1000 K and 1 bar, with free energies from CODATA and the NIST-JANAF tables. Any lower form of its own formula is ignored. These energies put the crystal 6 meV per atom above its competing phases of other formulas, which is within the functional's error, so it is taken as level with them, which narrows the chemical potentials' range or fixes them.", "p-type limit: 1.95 eV, counted from the valence-band top into the gap. With the Fermi level there, W on Zn (4+) costs nothing. This is with chemical potentials, counted from the elements at 0 K, of −5.05 eV for Ba, −5.07 eV for Sr, −2.17 eV for Zn, −8.17 eV for W and −1.10 eV for O, in equilibrium with O₂ gas at 1000 K and 1 bar, solid Ba₂ZnWO₆ from the Materials Project, solid Sr₂ZnWO₆ from the Materials Project, solid ZnO from the Materials Project and solid Ba₂SrWO₆ from the Materials Project.", "In that growth, with the Fermi level at the valence-band top, the formation energies, in the order in which the donors would pin it, are −7.80 eV for W on Zn (4+), −3.96 eV for W on Zn (3+, spin 1/2), −2.59 eV for the O vacancy (2+), −6.44 eV for the WO₆ vacancy (6+), −4.30 eV for the WO₆ vacancy (5+, spin 1/2), −2.59 eV for Zn on O (4+), −3.35 eV for W on O (8+), −0.93 eV for Sr on O (4+), −0.80 eV for W on Ba (4+), −1.34 eV for W on O (7+, spin 1/2), −0.41 eV for W on Sr (4+), −0.35 eV for interstitial W (6+), 0.10 eV for Ba on O (4+), 0.07 eV for interstitial Zn (2+), 0.23 eV for Zn on O (3+, spin 1/2), 1.25 eV for W on O (6+), 1.05 eV for interstitial W (5+, spin 1/2), 1.44 eV for W on Ba (3+, spin 1/2), 1.74 eV for W on Sr (3+, spin 1/2), 3.20 eV for W on O (5+, spin 1/2), 1.89 eV for interstitial Sr (2+), 1.06 eV for the O vacancy (+, spin 1/2), 3.43 eV for Sr on O (3+, spin 1/2), 2.34 eV for Zn on O (2+), 3.76 eV for Ba on O (3+, spin 1/2), 5.47 eV for W on O (4+), 2.87 eV for O on Zn (2+), 4.04 eV for interstitial Ba (2+), 8.29 eV for W on O (3+, spin 1/2), 7.14 eV for Sr on O (2+), 3.66 eV for O on Zn (+, spin 1/2), 7.45 eV for Ba on O (2+), 4.03 eV for interstitial Zn (+, spin 1/2), 4.46 eV for O on Ba (+, spin 1/2), 10.13 eV for O on W (2+), 11.43 eV for W on O (2+), 6.06 eV for Zn on O (+, spin 1/2), 7.19 eV for O on W (+, spin 1/2), 10.94 eV for Sr on O (+, spin 1/2) and 15.03 eV for W on O (+, spin 1/2). Where a defect costs more at a greater charge, by these energies it never takes that charge with the Fermi level in the gap. For a lower form of W on O (8+) there is only a rough estimate from PBEsol, by which it would pin the Fermi level later. W on Zn (4+) has 6 O at 1.93 Å, where Zn had 6 O at 2.11 Å.", "n-type limit: 0.63 eV, counted from the conduction-band bottom into the gap. With the Fermi level there, the Zn vacancy (2−) costs nothing. This is with chemical potentials, counted from the elements at 0 K, of −2.88 eV for Ba, −2.90 eV for Sr, 0.00 eV for Zn, −0.98 eV for W and −3.38 eV for O, in equilibrium with elemental Zn, solid Ba₂ZnWO₆ from the Materials Project, solid Sr₂ZnWO₆ from the Materials Project, solid Ba₂SrWO₆ from the Materials Project and solid Sr₇W₄O₁₉ from the Materials Project.", "In that growth, with the Fermi level at the conduction-band bottom, the formation energies, in the order in which the acceptors would pin it, are −1.25 eV for the Zn vacancy (2−), −1.02 eV for Zn on W (4−), −0.47 eV for the Sr vacancy (2−), −0.45 eV for the Ba vacancy (2−), 0.29 eV for O on Zn (4−), 0.83 eV for the W vacancy (6−), 1.07 eV for Sr on W (4−), 1.08 eV for O on Ba (4−), 1.40 eV for O on Sr (4−), 1.11 eV for Zn on W (3−, spin 1/2), 2.90 eV for the W vacancy (5−, spin 1/2), 2.01 eV for O on Zn (3−, spin 1/2), 1.61 eV for interstitial O (2−), 2.94 eV for O on Sr (3−, spin 1/2), 3.01 eV for O on Ba (3−, spin 1/2), 3.54 eV for Sr on W (3−, spin 1/2), 3.85 eV for O on Zn (2−), 4.07 eV for O on Ba (2−), 4.26 eV for O on Sr (2−), 8.56 eV for O on W (4−), 6.30 eV for Zn on O (2−), 3.21 eV for interstitial O (−, spin 1/2), 10.32 eV for O on W (3−, spin 1/2), 10.22 eV for W on O (2−), 6.25 eV for Zn on O (−, spin 1/2), 12.68 eV for O on W (2−, spin 1), 7.40 eV for O on Sr (−, spin 1/2), 8.29 eV for O on Ba (−, spin 1/2), 10.41 eV for W on O (−, spin 1/2), 10.44 eV for Sr on O (−, spin 1/2), 11.88 eV for Ba on O (−, spin 1/2) and 15.26 eV for O on W (−, spin 3/2). Where a defect costs more at a greater charge, by these energies it never takes that charge with the Fermi level in the gap. For O on W (6−) and O on W (8−) there is only a rough estimate from PBEsol, by which each would pin the Fermi level later. Around the Zn vacancy (2−), its 6 nearest O (at first 2.13 Å away) move about 0.1 Å outwards.", "O on Ba (2+), O on Sr (2+), O on Sr (+), O on Zn (4+), O on Zn (3+), O on W (4+) and O on W (3+) are left out, since each doesn't hold that charge here, and takes electrons from the valence band or from distant atoms. Ba on O (2−), Sr on O (2−), Zn on O (4−), Zn on O (3−), W on O (4−) and W on O (3−) are left out, since each doesn't hold that charge here, and gives electrons to the conduction band or to distant atoms. Whether a defect holds a charge was tested only in PBEsol or r²SCAN, so a state that is left out might be held with the Fermi level between r²SCAN's band edge and HSE06's. One of the runs for O on Ba (4−) gave no usable energy, so a cheaper form may have been missed. A hole or an electron in a wide orbital that is made of a band's own states is taken to move with that band's edge from r²SCAN to HSE06. The formation energies above include that change, which is 3.32 eV for O on W (2+), 0.35 eV for Sr on O (3+, spin 1/2), 0.83 eV for O on Ba (−, spin 1/2), 0.35 eV for Ba on O (−, spin 1/2), 0.35 eV for Sr on O (−, spin 1/2), 0.70 eV for Zn on O (2−) and 0.70 eV for Zn on O (−, spin 1/2)."]}, "run_times": {"this_property": ["Our DFT code, r²SCAN single point (20 atoms, 32 k-points): 15 s on 4 vCPUs (Intel Xeon).", "Our DFT code, HSE06 single point with band energies (20 atoms, 25 k-points, bands at 3 k-points): 63 s on 16 vCPUs (AMD EPYC).", "Our DFT code, r²SCAN single point with band energies (20 atoms, 108 k-points, bands at 4 k-points): 24 s on 4 vCPUs (Intel Xeon).", "Our DFT code, r²SCAN DFPT Γ-point phonons, permittivity and Born charges with their ground state (20 atoms, 32 k-points, further k-points of its own for the field's response): 41 s on 16 vCPUs (AMD EPYC).", "pydefect, finite-size charge corrections, 283 runs: 2 to 5 s each on 4 vCPUs, summing to 11 min.", "Its runs, timed or not, include those on the perfect crystal, and any on an element, but not those behind its hull of competing phases."]}}